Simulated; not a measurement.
{"material": "GaN with Mg on 16.7% of the cation sites and Zr on 16.7% of the cation sites, as a (0001) film at 0% biaxial strain", "series": ["GaN with 8 Mg on cation sites and 8 X on cation sites, in a cell of 48 formula units, as a film at 0% strain: the element X changes", "GaN with n Mg on cation sites and n Zr on cation sites, in a cell of 48 formula units, as a film at 0% strain: the number n changes", "GaN with 8 X on cation sites and 8 Zr on cation sites, in a cell of 48 formula units, as a film at 0% strain: the element X changes", "GaN with 8 Mg on cation sites and 8 Zr on cation sites, in a cell of 48 formula units, as a film: the strain changes"], "method": "Plane-wave PAW DFT in our DFT code, with static nuclei, in a neutral periodic cell of 48 formula units, Ga32Mg8Zr8N48. Structures were searched with the learned potential PET-MAD, which also proposed the steps, and relaxed on r²SCAN+rVV10's forces at the k-point (¼, ¼, ¼). Values in r²SCAN, PBEsol and LDA are each relaxed again in that functional, on its own lattice, and HSE06's are single points on the r²SCAN+rVV10 structures. Energies, gaps and charges are taken on four k-points that include Γ, after a search for lower electronic states, which also tries spin in the main method, and in the others if the gap is narrow. A gap is between the last filled and the first empty level there, a defect's included. The smooth cutoff is centred at 570 eV, or 510 eV in HSE06. The film is a bulk cell with no surfaces, whose plane is held at this strain from the same composition's stress-free wurtzite phase (positive is tensile). Its height is free. The cations are in one fixed quasi-random arrangement. VASP 6.6.1 repeated the r²SCAN+rVV10 points at (¼, ¼, ¼) and 600 eV. Coordinations are Hoppe's effective ones, with their weighted bond lengths. The dopants' and vacancies' sites aren't searched again in the reversed state, so it can differ in energy. Uniform reversal is a climbing elastic band on which the columns of atoms along c are held in step. The atoms are otherwise free. A barrier is its top over the starting state. That top wasn't tested for a second unstable direction, so a lower way may lie beside it. The polarisation is half the charge that a reversal moves along c, by Berry phases. Those phases, and the images' and the reversed state's energies, are at (¼, ¼, ¼). The steepest slope is the field along c at which the band's own path would run downhill throughout. Nothing is relaxed in a field, so it only estimates the intrinsic coercive field. Real films switch by nuclei and moving walls, at lower fields. The free path holds no atoms, and its barrier depends on the cell's size. It was searched with PET-MAD, on which its way between the saddles rests. The other methods have only the saddle that is highest in the main one.", "known_errors": ["The checks against measurements give mean differences, for r²SCAN+rVV10 unless another method is named. Our marks were set beforehand. A value's is in brackets, and changes between compositions or stresses have to be within 50% of their size, with 80% going the right way.", "The polarisation, against the remanent one of AlScN, AlBN, AlYN, AlGdN, GaScN and ZnMgO films: 7% off on 15 values (mark 10%); the changes are 37% off; 6 of 6 go the right way. This met our marks.", "The steepest slope of a uniform reversal's energy against its polarisation, in stress-free cells, against alloy films' coercive fields: 4.0 times as large on 9 values (mark 50%). This missed our marks. In clamped AlScN it's 6 times. Films switch by nuclei and moving walls.", "That slope's relative changes, against those of coercive fields: the changes are 39% off; 12 of 14 go the right way. This met our marks.", "Barriers have no measured values. Other dopants weren't checked, nor the effects of vacancies.", "VASP's r²SCAN+rVV10 differs by 1% on 6 barriers (of 228 meV per formula unit on average).", "In undoped crystals, on 24 barriers (of 409 meV per formula unit on average), the differences from the RPA are 3% for r²SCAN+rVV10, 4% for r²SCAN, 8% for PBEsol, 4% for LDA and 2% for HSE06.", "The free path is searched twice, the second time harder, and the lower sound one is kept. ", "Our DFT code warns that the Berry phases' mesh is coarse, but 2×2×4 k-points changed 7 polarisations by 0.2% at most.", "Another quasi-random arrangement of the dopants changed 12 uniform barriers by 4% on average, and 19 meV per formula unit at most."], "starting_state": {"r²SCAN+rVV10": {"a_A": 3.287, "c_A": 5.208, "c_over_a": 1.585, "mean_u": 0.3843, "least_and_most_buckling_of_a_column_A": [0.44, 0.68], "volume_per_cation_site_A3": 24.36, "by_element": {"Ga": {"coordination": 3.9, "bond_A": 1.956, "bader_charge_e": 1.64}, "Mg": {"coordination": 4.0, "bond_A": 2.064, "bader_charge_e": 1.7}, "Zr": {"coordination": 3.9, "bond_A": 2.064, "bader_charge_e": 2.29}, "N": {"coordination": 3.9, "bond_A": 1.988, "bader_charge_e": -1.76}}, "mean_stress_in_the_plane_GPa": 0.0}, "gap_eV": {"r²SCAN+rVV10": 2.15, "HSE06": 2.94}}, "uniform_reversal": {"by the layered hexagonal structure": {"motion": "Each buckled layer flattens, and buckles the other way.", "barrier_meV_per_formula_unit": {"r²SCAN+rVV10": 334.1, "r²SCAN": 335.6, "PBEsol": 314.3, "LDA": 326.1, "HSE06": 337.0, "r²SCAN+rVV10 in VASP": 340.0}, "polarisation_uC_per_cm2": {"r²SCAN+rVV10": 118.8, "r²SCAN": 118.7, "PBEsol": 118.8, "LDA": 120.6}, "steepest_slope_as_a_field_there_and_back_MV_per_cm": {"r²SCAN+rVV10": [27.2, 27.3], "r²SCAN": [27.2, 27.4], "PBEsol": [25.4, 25.6], "LDA": [26.9, 27.0]}, "reversed_state's_energy_meV_per_formula_unit": {"r²SCAN+rVV10": -1.3, "r²SCAN": -1.0, "PBEsol": -1.2, "LDA": -1.8}, "r²SCAN+rVV10": {"anions'_mean_travel_against_the_cations_A": 1.204, "effective_charge_of_an_anion_over_that_travel_e": -3.0, "images": {"charge_switched_uC_per_cm2": [0.0, 6.9, 20.4, 41.4, 66.1, 92.3, 118.7, 144.0, 169.9, 194.4, 216.0, 230.3, 237.5], "energy_meV_per_formula_unit": [0.0, 12.6, 55.1, 136.3, 233.3, 307.5, 334.3, 309.9, 238.4, 142.1, 57.6, 11.9, -1.3], "largest_force_left_eV_per_A": 0.03}}, "top": {"r²SCAN+rVV10": {"a_A": 3.287, "c_A": 4.898, "c_over_a": 1.49, "mean_u": 0.5004, "least_and_most_buckling_of_a_column_A": [-0.02, 0.01], "volume_per_cation_site_A3": 22.91, "by_element": {"Ga": {"coordination": 3.2, "bond_A": 1.873, "bader_charge_e": 1.68}, "Mg": {"coordination": 3.5, "bond_A": 1.996, "bader_charge_e": 1.7}, "Zr": {"coordination": 4.0, "bond_A": 2.047, "bader_charge_e": 2.3}, "N": {"coordination": 3.3, "bond_A": 1.914, "bader_charge_e": -1.78}}, "mean_stress_in_the_plane_GPa": -18.1}, "gap_eV": {"r²SCAN+rVV10": 1.78, "HSE06": 2.51}}}}, "lowest_free_path_found": {"search": "PET-MAD relaxed 10 paths, towards 1 reversed state. The one that was kept, by its r²SCAN+rVV10 top, began as the route by the layered hexagonal structure, taken by single columns. It has 17 high summits in PET-MAD, of which r²SCAN+rVV10 refined 1.", "barrier_meV_per_formula_unit": {"r²SCAN+rVV10": 90.4, "r²SCAN": 86.0, "PBEsol": 85.3, "LDA": 90.5, "HSE06": 83.8, "r²SCAN+rVV10 in VASP": 91.7}, "r²SCAN+rVV10": {"barrier_eV_per_cell": 4.34, "barrier_over_the_lowest_uniform_one": 0.27, "columns_at_the_top": {"under a fifth of the way": 10, "on their way": 1, "over four fifths of the way": 13}}, "top": {"r²SCAN+rVV10": {"a_A": 3.287, "c_A": 5.28, "c_over_a": 1.607, "mean_u": 0.5151, "least_and_most_buckling_of_a_column_A": [-0.72, 0.66], "volume_per_cation_site_A3": 24.7, "by_element": {"Ga": {"coordination": 3.9, "bond_A": 1.947, "bader_charge_e": 1.65}, "Mg": {"coordination": 3.9, "bond_A": 2.059, "bader_charge_e": 1.7}, "Zr": {"coordination": 4.0, "bond_A": 2.061, "bader_charge_e": 2.3}, "N": {"coordination": 3.8, "bond_A": 1.98, "bader_charge_e": -1.76}}, "mean_stress_in_the_plane_GPa": -1.4}, "gap_eV": {"r²SCAN+rVV10": 1.91, "HSE06": 2.66}}}, "changes": {"from": "GaN with Mg on 16.7% of the cation sites and Zr on 16.7% of the cation sites, stress-free", "the barrier to uniform reversal by the layered hexagonal structure, in meV per formula unit": {"r²SCAN+rVV10": 104.5, "r²SCAN": 96.2, "PBEsol": 103.1, "LDA": 110.9, "HSE06": 103.4, "methods_agree_on_the_sign": "yes"}, "the barrier on the lowest free path found, in meV per formula unit": {"r²SCAN+rVV10": 1.0, "r²SCAN": 0.7, "PBEsol": 1.1, "LDA": 1.4, "HSE06": 1.3, "methods_agree_on_the_sign": "too close to tell"}, "the polarisation that reverses by the layered hexagonal structure, in μC/cm²": {"r²SCAN+rVV10": 0.0, "r²SCAN": 0.0, "PBEsol": 0.0, "LDA": 0.0, "methods_agree_on_the_sign": "too close to tell"}}, "r²SCAN+rVV10_structure_at_the_top_by_the_layered_hexagonal_structure": {"cell_A": [[9.86, 0.0, 0.0], [0.0, 11.386, 0.0], [0.0, 0.0, 9.796]], "fractional_positions": {"Ga": "0.9986 0.0153 0.9714; 0.1682 0.2473 0.9784; 0.0016 0.1620 0.2296; 0.9884 0.0022 0.4696; 0.1622 0.2467 0.4651; 0.0000 0.1697 0.7126; 0.1615 0.4125 0.7146; 0.9987 0.6752 0.2146; 0.1667 0.9284 0.2223; 0.9919 0.4993 0.4666; 0.9953 0.6666 0.7253; 0.1646 0.9294 0.7189; 0.3324 0.1638 0.2382; 0.4969 0.4020 0.2281; 0.5068 0.2424 0.4912; 0.3359 0.4983 0.9628; 0.5070 0.7454 0.9469; 0.4975 0.9246 0.2023; 0.5120 0.7564 0.4958; 0.5017 0.9186 0.7362; 0.8320 0.2453 0.9628; 0.6636 0.1573 0.2151; 0.6682 0.9936 0.4700; 0.8278 0.2434 0.4802; 0.6695 0.1588 0.7281; 0.8355 0.4132 0.7179; 0.6638 0.5015 0.9476; 0.8351 0.9233 0.1881; 0.6708 0.5015 0.4970; 0.8278 0.7565 0.4793; 0.6779 0.6709 0.7274; 0.8362 0.9223 0.7517", "Mg": "0.1657 0.4115 0.2271; 0.3342 0.0018 0.9589; 0.3400 0.0027 0.4807; 0.3292 0.1663 0.7045; 0.5026 0.4158 0.7173; 0.3382 0.6659 0.7206; 0.6641 0.9942 0.9706; 0.8304 0.7563 0.9615", "Zr": "0.0008 0.4958 0.9739; 0.1688 0.7619 0.9549; 0.1612 0.7575 0.4843; 0.4989 0.2486 0.9526; 0.3389 0.6661 0.2185; 0.3352 0.4915 0.4806; 0.8267 0.4077 0.2287; 0.6706 0.6684 0.2165", "N": "0.9984 0.0004 0.2227; 0.1641 0.2408 0.2302; 0.9945 0.1667 0.4739; 0.1490 0.4144 0.4623; 0.9978 0.0054 0.7189; 0.1577 0.2538 0.7138; 0.9998 0.1780 0.9690; 0.1791 0.4129 0.9796; 0.9969 0.5110 0.2046; 0.1613 0.7591 0.2197; 0.9860 0.6617 0.4749; 0.1561 0.9269 0.4682; 0.9972 0.4997 0.7361; 0.1610 0.7554 0.7188; 0.9998 0.6697 0.9652; 0.1562 0.9300 0.9731; 0.3336 0.0005 0.2243; 0.5002 0.2422 0.2127; 0.3351 0.1790 0.4693; 0.5165 0.4080 0.4839; 0.3345 0.9925 0.7156; 0.5095 0.2433 0.7323; 0.3254 0.1689 0.9741; 0.4998 0.4270 0.9605; 0.3416 0.4913 0.2421; 0.5037 0.7624 0.2219; 0.3451 0.6730 0.4595; 0.5082 0.9133 0.4722; 0.3223 0.4966 0.6998; 0.5129 0.7483 0.7220; 0.3424 0.6610 0.9836; 0.4955 0.9037 0.9664; 0.6667 0.9953 0.2160; 0.8317 0.2342 0.2270; 0.6670 0.1598 0.4667; 0.8309 0.4132 0.4621; 0.6700 0.9968 0.7245; 0.8310 0.2505 0.7164; 0.6757 0.1638 0.9763; 0.8191 0.4099 0.9850; 0.6519 0.4909 0.2252; 0.8427 0.7605 0.2181; 0.6695 0.6638 0.4592; 0.8324 0.9158 0.4710; 0.6797 0.5064 0.7197; 0.8373 0.7553 0.7236; 0.6660 0.6607 0.9846; 0.8447 0.9247 0.9690"}}, "run_times": ["one route's r²SCAN+rVV10 relaxations and elastic bands in our DFT code, with starts and steps from PET-MAD (96 atoms): 947 s on 8 vCPUs (AMD EPYC 9755).", "a search for paths with PET-MAD, and its r²SCAN+rVV10 saddles in our DFT code, 2 runs (96 atoms): 2,932 to 5,179 s each on 16 vCPUs (AMD EPYC 9755, Intel Xeon 6975P-C).", "r²SCAN+rVV10 single points in our DFT code, with a search for lower electronic states and Bader charges (96 atoms): 904 s on 8 vCPUs (AMD EPYC 9755).", "the phases, bands and saddle relaxed again in r²SCAN, in our DFT code, with steps from PET-MAD (96 atoms): 631 s on 8 vCPUs (AMD EPYC 9755).", "r²SCAN single points in our DFT code, with a search for lower electronic states (96 atoms): 382 s on 8 vCPUs (AMD EPYC 9755).", "the phases, bands and saddle relaxed again in PBEsol, in our DFT code, with steps from PET-MAD (96 atoms): 755 s on 8 vCPUs (AMD EPYC 9755).", "PBEsol single points in our DFT code, with a search for lower electronic states (96 atoms): 84 s on 8 vCPUs (AMD EPYC 9755).", "the phases, bands and saddle relaxed again in LDA, in our DFT code, with steps from PET-MAD (96 atoms): 534 s on 8 vCPUs (AMD EPYC 9755).", "LDA single points in our DFT code, with a search for lower electronic states (96 atoms): 79 s on 8 vCPUs (AMD EPYC 9755).", "HSE06 single points in our DFT code, with a search for lower electronic states (96 atoms): 31 s on one H100.", "r²SCAN+rVV10 single points in our DFT code, with a search for lower electronic states and Berry phases (96 atoms): 771 s on 8 vCPUs (AMD EPYC 9755).", "r²SCAN single points in our DFT code, with a search for lower electronic states and Berry phases (96 atoms): 706 s on 8 vCPUs (AMD EPYC 9755).", "PBEsol single points in our DFT code, with a search for lower electronic states and Berry phases (96 atoms): 154 s on 8 vCPUs (AMD EPYC 9755).", "LDA single points in our DFT code, with a search for lower electronic states and Berry phases (96 atoms): 158 s on 8 vCPUs (AMD EPYC 9755)."]}